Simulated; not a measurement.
{"formula": "NaSbBr2F4", "space_group": "P4_2/m", "property": "spin–orbit splittings at the band edges", "method": {"name": "r²SCAN with spin–orbit coupling", "program": "dft", "known_error": "In our tests on 11 semiconductors with no atom heavier than tellurium, r²SCAN's split-off energies were typically 5% under the measured ones (in Carrier and Wei, arXiv:cond-mat/0403409), while its gaps are usually too narrow, and its spin splittings have had only one test against measurement (Sakano et al., arXiv:1205.3005)."}, "notes": ["The bands, and so the gap, were made self-consistent with spin–orbit coupling, with no atom moved.", "The crystal has an inversion, which with time reversal keeps every level twofold, so no band's spins are split.", "The remaining notes are on the crystal's structure and ground state.", "The gap of a halide in r²SCAN is typically 25 to 35% too narrow, by our tests."], "values": {"r²SCAN_gap_without_the_coupling_eV": 3.03, "r²SCAN_gap_with_the_coupling_eV": 2.97, "valence_top_at": "M", "conduction_bottom_at": "Γ", "valence_spin_splitting_meV": 0, "valence_spin_splitting_coefficient_α_eV_Å": 0, "conduction_spin_splitting_meV": 0, "conduction_spin_splitting_coefficient_α_eV_Å": 0}, "structure": {"cell": {"a": 5.967, "c": 9.699}, "sites": [["Na", "2e", 0, 0, 0.25], ["Sb", "2c", 0, 0.5, 0], ["Br", "4j", 0.3205, 0.2349, 0], ["F", "8k", 0.1368, 0.6833, 0.1408]], "relaxed_in": "r²SCAN", "starting_structure": "a calculated one, made by putting other elements into a structure from the Materials Project or the Crystallography Open Database and relaxing it with the learned potential PET-OMat"}, "ground_state": {"method": "r²SCAN", "program": "dft", "energy_above_hull_meV_per_atom": 25, "magnetic_order": "none"}, "notes_on_the_results": {"notes": ["Without the coupling, neither edge is a threefold level that lies clear of the other bands, so no split-off energy is given."]}, "run_times": {"this_property": ["r²SCAN+SOC single point with band energies (16 atoms, 36 k-points, with a search for the band edges over many further k-points): 14 s on 16 vCPUs (Intel Xeon)."]}}